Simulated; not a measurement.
{"formula": "BaTe", "space_group": "P6_3/mmc", "property": "refractive index and optical absorption", "method": {"name": "r²SCAN+rVV10 by independent particles, moved to HSE06's gap, without excitons, local fields, phonons or spin–orbit coupling", "program": "dft", "known_error": "In our tests on 54 crystals with direct gaps over 1.2 eV, it missed the refractive index measured below the gap by 3% on average, while Abbe numbers were about a quarter too high, and absorption near the edge was often only half the measured."}, "notes": ["If p, d or f levels of Te form a band edge, spin–orbit coupling mixes them, which can shrink the spread between polarisations.", "The onsets share the error of HSE06's gap. In our tests on 150 semiconductors to which it gave 1 to 4 eV, HSE06 missed the measured gap by 0.3 eV on average, and was up to about 1 eV too narrow in ionic ones.", "The remaining notes are on the crystal's structure and ground state.", "The gap in r²SCAN+rVV10 is typically 20 to 30% too narrow, by our tests."], "caution": "Some of these results are doubtful; see the notes after them.", "values": {"refractive_index_at_long_wavelengths": 2.35, "electronic_permittivity": 5.54, "refractive_index_at_589_nm": 2.6, "refractive_index_at_589_nm_by_polarisation": {"across c": 2.48, "along c": 2.83}, "birefringence_at_long_wavelengths": 0.154, "birefringence_at_589_nm": 0.353, "abbe_number": null, "onset_of_direct_absorption_at_1_per_μm_eV": 2.35, "onset_above_band_gap_eV": 0.35, "onset_of_direct_absorption_at_10_per_μm_eV": 2.9, "direct_absorption_at_589_nm_per_μm": 0, "efficiency_of_an_ideal_solar_cell_0.5_μm_thick_by_direct_absorption_percent": 12.5}, "measured": ["Measured on BaTe (rock-salt, Fm-3m): electronic permittivity 5.66.", "Measured on BaTe (rock-salt, Fm-3m): electronic permittivity 5.3.", "Measured on BaTe (Fm-3m): refractive index 2.44 (at 589 nm).", "Measured on BaTe (Fm-3m): refractive index 2.52 (at 535 nm).", "Measured on BaTe (cubic, Fm-3m): refractive index 2.44 (at 589 nm, 298 K)."], "structure": {"cell": {"a": 4.803, "c": 8.586}, "sites": [["Ba", "2c", "1/3", "2/3", 0.25], ["Te", "2a", 0, 0, 0]], "relaxed_in": "r²SCAN+rVV10", "starting_structure": "a calculated one from the Alexandria database"}, "ground_state": {"method": "r²SCAN+rVV10", "program": "dft", "energy_above_hull_meV_per_atom": 79, "magnetic_order": "none"}, "notes_on_the_results": {"notes": ["Every transition is moved up by 0.45 eV, which makes the least direct gap 2.35 eV, as in HSE06. The band gap in HSE06 is 2.01 eV, and without phonons nothing is absorbed between the two.", "The transition across r²SCAN+rVV10's least direct gap, at M, is allowed: its Kane energy 2|p|²/m is 1.20 eV, as a mean over polarisations (0.00 across c and 3.6 along c).", "Some polarisation reaches 1 per μm at 2.35 eV, and at 2.72 eV all of them do, a spread of 0.37 eV. By axis, it is first reached at 2.72 eV across c and 2.35 eV along c.", "Up to 9 eV, the mean ε₂, smoothed by 0.1 eV, has a peak of 10 at 6.2 eV.", "The mean index rises by 0.2258 from 656 to 486 nm, for an Abbe number of 7.1, which doesn't count, since the crystal absorbs at or near those wavelengths.", "Sunlight (AM1.5G) offers 14.4 mA/cm² above the band gap of 2.01 eV, of which a film 500 nm thick on a mirror, with no reflection at its front, absorbs 8.0 by direct transitions. With only the radiative loss of a perfect absorber with that gap, a film's efficiency would be 12.5%. With so indirect a gap a real film also absorbs with a phonon's help, as silicon does, and could be far more efficient.", "Spin–orbit coupling, which is left out, narrows the least direct gap by 0.14 eV, and may move the onsets by as much.", "The remaining notes are on the crystal's structure and ground state.", "The crystal lies 79 meV per atom above another structure of this formula, a measured one (COD 9008602) in space group Fm-3m."]}, "run_times": {"this_property": ["HSE06 single point with band energies (4 atoms, 75 k-points, bands at 1 k-point): 8 s on 16 vCPUs (AMD EPYC).", "r²SCAN+rVV10 single point with independent-particle optics (4 atoms, 144 k-points, 65 bands, k·p interpolation between the k-points): 21 s on 4 vCPUs (AMD EPYC).", "r²SCAN+rVV10 single point with independent-particle optics (4 atoms, 144 k-points, 1 k-point for the optics, 20 empty bands): 8 s on 4 vCPUs (AMD EPYC).", "Together these used 4.1 vCPU-minutes."]}}